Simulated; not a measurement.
{"material": "amorphous SiO₂/largely crystalline HfO₂ with an oxide layer of 75% Y and 25% Eu", "family": "dipole layers between amorphous silica and largely crystalline hafnia", "design": {"dopant": "Y", "codopant": "Eu", "share": 25}, "added_cations_1e14_per_cm2": {"Eu": 1.81, "Y": 5.44}, "method": "Learned potentials made this structure. NEP89 quenched the two films, and PET-MAD relaxed them, and then, with every mass set to 25 u, melted the middle of the stack at 5000 K, held it at 3200 K for 4.5 ps, cooled it to 1400 K in 9 ps and then to 100 K, and relaxed it. r²SCAN in VASP at 420 eV (PAW, Γ point, dipole correction) then relaxed it for up to 12 steps, towards 0.12 eV/Å. Atoms tagged 0 stayed where the potentials put them, and those tagged 2 moved as one body. A threshold shift is the vacuum step of a blank, which is the same stack with a layer of HfO₂, less this stack's. The learned potential is poor for open 4f shells, so it melted Y in place of Eu, and only the DFT relaxation tells the two apart. There Eu is trivalent, with its 4f electrons held in the core, so their levels are left out of the gap. Our DFT code has no PAW file of Eu, Gd or Yb with 4f in the core, so VASP calculated these cells. The undoped ones are our DFT code's.", "check_against_measurements": "This method missed its check: for six elements, differences between mean shifts were 0.32 V off, where 0.25 was allowed and predicting no change gives 0.44. That supports a large change's direction, and not its size. The other quantities are unchecked. No measured shift was compared for Eu. Measured with Y alone, in other stacks: −0.14 V for 0.1 nm of its oxide, and −0.22 V for 0.7 nm (Zheng et al., IEEE Transactions on Electron Devices, 2022).", "limits": "There is no silicon channel, gate metal or fixed charge, and the layer was put at the interface by hand. The potentials have no explicit long-range electrostatics. PET-MAD's energies favour large dipoles more than r²SCAN's do, so it probably exaggerates differences between layers. The slab's free faces can set its gap. The melt's height is fixed by an assumed volume for each oxide, which the added thickness mostly repeats.", "note": "This is one small glass. Its step scatters from glass to glass by 0.6 to 1.2 V, depending on the layer, so only the mean of many is a prediction. A state's shares are of its weight inside VASP's PAW spheres, and another division would give other shares.", "zero_of_the_shifts": "The blank only adds HfO₂ to HfO₂, which should shift nothing, yet its vacuum step lies 0.26 ± 0.05 V from that of the stack with no layer, for an unknown cause. So the zero of these shifts is unsure by about that much, and those from the blank were mostly more negative than the measured ones.", "threshold_shift_of_all_cells_V": {"mean": -0.601, "standard_error": 0.073, "cells": 128, "mean_from_the_stack_with_no_layer": -0.336}, "r2SCAN": {"vacuum_step_hafnia_less_silica_eV": -0.386, "slab_gap_eV": 4.092, "highest_filled_state_shares": {"O": 0.87, "Si": 0.0, "Hf": 0.1, "Y": 0.02, "Eu": 0.0}, "lowest_empty_state_shares": {"O": 0.38, "Si": 0.14, "Hf": 0.17, "Y": 0.25, "Eu": 0.05}, "threshold_shift_V": -0.411, "largest_force_left_eV_per_angstrom": 0.104, "dopants": {"Eu": {"effective_coordination_number": 5.74, "oxygen_bond_angstrom": 2.336, "share_of_its_oxygens_on_Si": 0.17, "share_of_its_oxygens_on_Hf": 0.67}, "Y": {"effective_coordination_number": 5.16, "oxygen_bond_angstrom": 2.244, "share_of_its_oxygens_on_Si": 0.2, "share_of_its_oxygens_on_Hf": 0.6}}, "Si_O_Si_bridges": 48, "oxygens_on_one_Si": 2, "O_O_bonds": 0}, "structure_from_the_learned_potentials": {"cell_angstrom": [10.5, 10.5, 29.0], "elements": "O Si O O Si O O O Si O O O Si Si O O Si O O Si Si Si O O O O O O O Si Si O O Si O Si Si O Si O O O O O O O Si O O Si O Si O Si O Si O O O Si O O O Si O O Si Si O O O O O O Hf O O Hf O Hf O Hf O O Hf O O O O O O Hf O O Hf Hf O O Hf O Hf O O O O O O Hf Hf Hf O Hf O Hf Hf O Hf O O O O Hf O O O Hf Hf O O Hf O O O Hf O O Hf O O O Hf O O O Y Eu O O O O O O Y Y Y O O Eu O Y O O Y O", "tags": "11101001111001111000000001101101110011010000100011111010011010010000101122212222121121212211212111112211211111222112112211221221122212111222122111111111111111111111", "positions_angstrom": [[0.443, 8.644, 12.276], [9.803, 9.697, 11.849], [5.972, 6.169, 9.048], [5.727, 4.44, 7.233], [4.152, 8.29, 11.438], [9.86, 3.636, 5.833], [4.069, 10.345, 7.572], [7.737, 7.904, 10.531], [0.851, 1.757, 11.742], [6.844, 3.854, 9.6], [5.469, 8.03, 12.348], [3.89, 1.062, 5.229], [5.192, 7.603, 6.017], [6.197, 0.964, 10.806], [0.848, 4.74, 9.901], [3.186, 5.815, 9.109], [1.57, 6.086, 9.251], [2.062, 2.992, 5.582], [9.553, 6.292, 5.991], [6.739, 4.906, 8.39], [4.602, 10.347, 6.026], [10.162, 10.208, 6.459], [0.714, 2.523, 7.769], [4.682, 3.587, 5.145], [3.867, 2.398, 7.488], [7.69, 7.439, 13.094], [2.348, 1.468, 12.216], [0.279, 1.008, 5.662], [8.934, 2.329, 9.073], [8.524, 8.68, 9.334], [3.622, 2.554, 5.868], [1.273, 7.203, 10.391], [4.928, 1.463, 11.719], [7.137, 8.534, 11.981], [6.201, 0.14, 6.194], [4.479, 6.776, 8.861], [1.32, 7.251, 12.146], [0.631, 1.539, 10.176], [4.22, 1.172, 8.514], [3.196, 1.068, 9.76], [7.399, 4.626, 5.257], [4.439, 8.884, 5.319], [8.222, 4.952, 7.704], [5.248, 6.187, 5.222], [5.698, 1.206, 9.247], [1.017, 6.368, 7.698], [5.783, 4.693, 5.64], [9.318, 7.638, 8.327], [10.377, 7.08, 16.112], [0.062, 4.554, 11.309], [3.473, 9.73, 11.663], [3.511, 0.803, 11.334], [8.392, 9.677, 12.646], [8.778, 4.847, 6.157], [6.459, 9.937, 11.168], [7.301, 9.563, 6.696], [8.658, 9.953, 5.918], [8.998, 4.183, 11.041], [3.067, 7.222, 12.083], [10.303, 7.266, 7.082], [7.473, 1.927, 11.19], [10.142, 0.188, 8.013], [4.367, 7.405, 7.387], [8.098, 3.086, 10.228], [7.586, 9.566, 8.299], [0.325, 8.695, 6.428], [10.347, 1.604, 8.78], [0.586, 2.57, 6.154], [0.397, 5.796, 12.325], [6.732, 8.081, 6.294], [9.524, 9.647, 10.249], [4.383, 8.02, 9.883], [8.733, 9.459, 21.841], [5.234, 6.736, 22.04], [1.735, 8.21, 23.426], [3.44, 8.16, 19.688], [3.476, 1.814, 23.85], [10.48, 0.374, 22.32], [5.227, 4.207, 21.843], [10.481, 5.623, 22.327], [7.012, 8.04, 19.926], [5.236, 8.209, 23.43], [3.578, 5.376, 20.238], [7.04, 3.105, 16.433], [6.982, 0.372, 22.327], [2.956, 4.808, 15.156], [6.98, 1.812, 23.855], [1.487, 2.523, 18.624], [10.484, 9.505, 23.793], [1.732, 6.736, 22.038], [8.42, 5.092, 18.109], [8.426, 3.992, 19.797], [1.73, 1.486, 22.034], [7.036, 0.051, 20.103], [8.728, 2.959, 23.431], [1.654, 9.172, 19.684], [3.399, 0.102, 20.247], [2.053, 5.562, 18.304], [3.341, 1.386, 18.708], [3.44, 7.58, 16.09], [1.728, 2.958, 23.427], [6.987, 9.506, 23.803], [1.538, 7.957, 17.918], [6.763, 2.85, 19.62], [3.483, 7.066, 23.85], [1.809, 0.039, 17.985], [5.129, 5.384, 17.956], [5.107, 4.025, 19.652], [0.02, 1.128, 18.128], [3.536, 6.982, 18.028], [10.48, 1.811, 23.851], [3.482, 5.623, 22.325], [8.733, 6.736, 22.039], [9.003, 3.656, 16.626], [1.895, 4.188, 19.743], [8.731, 1.489, 22.037], [0.068, 6.427, 18.135], [5.027, 0.203, 18.253], [3.486, 9.508, 23.801], [10.485, 7.063, 23.854], [3.504, 2.834, 20.14], [8.764, 9.121, 19.766], [5.239, 9.456, 21.845], [5.232, 1.485, 22.041], [6.864, 5.372, 20.139], [8.735, 8.21, 23.427], [6.981, 5.621, 22.328], [10.451, 5.032, 20.001], [8.791, 7.658, 18.23], [3.481, 0.372, 22.324], [6.971, 4.254, 23.804], [1.738, 9.457, 21.84], [0.178, 4.709, 16.967], [5.228, 2.96, 23.429], [5.375, 7.966, 18.095], [0.03, 0.165, 20.089], [5.311, 9.291, 19.693], [8.722, 4.208, 21.846], [6.985, 7.062, 23.855], [1.728, 4.207, 21.844], [6.927, 6.662, 18.34], [10.473, 4.254, 23.8], [3.477, 4.257, 23.801], [10.331, 0.688, 12.445], [3.883, 6.553, 14.215], [8.958, 0.844, 14.549], [7.468, 0.118, 15.821], [0.556, 3.272, 12.212], [5.564, 5.189, 14.4], [4.58, 2.763, 17.868], [7.231, 6.875, 16.27], [0.039, 7.992, 19.968], [1.39, 8.563, 15.747], [0.785, 5.277, 14.92], [8.5, 8.721, 16.278], [9.983, 1.894, 16.248], [10.167, 9.78, 15.268], [6.939, 1.257, 17.91], [9.192, 4.359, 14.737], [4.934, 4.05, 16.144], [8.909, 10.267, 18.053], [9.11, 2.541, 18.577], [7.556, 5.852, 14.385], [1.613, 7.171, 13.927]]}, "structure_after_r2SCAN": {"cell_angstrom": [10.5, 10.5, 29.0], "elements": "O Si O O Si O O O Si O O O Si Si O O Si O O Si Si Si O O O O O O O Si Si O O Si O Si Si O Si O O O O O O O Si O O Si O Si O Si O Si O O O Si O O O Si O O Si Si O O O O O O Hf O O Hf O Hf O Hf O O Hf O O O O O O Hf O O Hf Hf O O Hf O Hf O O O O O O Hf Hf Hf O Hf O Hf Hf O Hf O O O O Hf O O O Hf Hf O O Hf O O O Hf O O Hf O O O Hf O O O Y Eu O O O O O O Y Y Y O O Eu O Y O O Y O", "tags": "11101001111001111000000001101101110011010000100011111010011010010000101122212222121121212211212111112211211111222112112211221221122212111222122111111111111111111111", "positions_angstrom": [[0.459, 8.698, 12.168], [9.803, 9.722, 11.764], [5.975, 6.168, 9.054], [5.727, 4.44, 7.233], [4.117, 8.26, 11.398], [9.86, 3.636, 5.833], [4.069, 10.345, 7.572], [7.732, 7.875, 10.513], [0.815, 1.776, 11.743], [6.803, 3.814, 9.568], [5.464, 7.902, 12.221], [3.89, 1.062, 5.229], [5.192, 7.603, 6.017], [6.146, 0.931, 10.802], [0.859, 4.69, 9.818], [3.201, 5.79, 9.098], [1.582, 6.05, 9.21], [2.062, 2.992, 5.582], [9.553, 6.292, 5.991], [6.739, 4.906, 8.39], [4.602, 10.347, 6.026], [10.162, 10.208, 6.459], [0.714, 2.523, 7.769], [4.682, 3.587, 5.145], [3.867, 2.398, 7.488], [7.629, 7.542, 13.202], [2.302, 1.432, 12.228], [0.279, 1.008, 5.662], [8.889, 2.257, 9.028], [8.516, 8.666, 9.32], [3.622, 2.554, 5.868], [1.228, 7.194, 10.291], [4.898, 1.46, 11.731], [7.092, 8.509, 11.946], [6.201, 0.14, 6.194], [4.479, 6.776, 8.861], [1.219, 7.234, 12.018], [0.639, 1.583, 10.164], [4.22, 1.172, 8.514], [3.199, 1.056, 9.765], [7.399, 4.626, 5.257], [4.439, 8.884, 5.319], [8.222, 4.952, 7.704], [5.248, 6.187, 5.222], [5.692, 1.207, 9.243], [1.017, 6.368, 7.698], [5.783, 4.693, 5.64], [9.318, 7.638, 8.327], [10.01, 6.882, 15.669], [0.005, 4.527, 11.185], [3.488, 9.716, 11.69], [3.479, 0.784, 11.345], [8.352, 9.65, 12.463], [8.778, 4.847, 6.157], [6.364, 9.901, 11.162], [7.301, 9.563, 6.696], [8.658, 9.953, 5.918], [8.96, 4.107, 10.935], [2.989, 7.22, 11.976], [10.303, 7.266, 7.082], [7.438, 1.878, 11.182], [10.142, 0.188, 8.013], [4.367, 7.405, 7.387], [8.046, 3.008, 10.173], [7.586, 9.566, 8.299], [0.325, 8.695, 6.428], [10.347, 1.604, 8.78], [0.586, 2.57, 6.154], [0.159, 5.842, 12.099], [6.732, 8.081, 6.294], [9.52, 9.655, 10.172], [4.338, 8.05, 9.831], [8.215, 9.131, 21.239], [4.716, 6.409, 21.438], [1.217, 7.883, 22.824], [2.955, 7.854, 19.259], [2.958, 1.487, 23.247], [9.963, 0.046, 21.717], [4.709, 3.879, 21.241], [9.963, 5.295, 21.724], [6.552, 7.706, 19.374], [4.718, 7.882, 22.828], [3.083, 5.069, 19.617], [6.696, 2.625, 15.658], [6.464, 0.045, 21.725], [2.598, 4.546, 14.768], [6.462, 1.484, 23.253], [0.974, 2.131, 18.059], [9.966, 9.178, 23.191], [1.214, 6.408, 21.436], [7.812, 4.691, 17.547], [7.921, 3.622, 19.222], [1.212, 1.159, 21.432], [6.503, -0.285, 19.532], [8.21, 2.631, 22.828], [1.154, 8.88, 19.162], [2.817, -0.178, 19.66], [1.541, 5.167, 17.737], [2.838, 1.029, 18.089], [3.003, 7.308, 15.838], [1.21, 2.63, 22.825], [6.469, 9.178, 23.201], [1.105, 7.582, 17.548], [6.256, 2.519, 19.036], [2.965, 6.738, 23.247], [1.314, -0.342, 17.351], [4.675, 4.957, 17.39], [4.628, 3.684, 19.072], [-0.497, 0.757, 17.478], [3.042, 6.56, 17.71], [9.962, 1.484, 23.249], [2.964, 5.295, 21.722], [8.215, 6.409, 21.437], [8.548, 3.405, 16.1], [1.364, 3.806, 19.14], [8.213, 1.162, 21.435], [-0.414, 6.187, 17.67], [4.457, -0.251, 17.689], [2.968, 9.181, 23.199], [9.967, 6.736, 23.252], [3.014, 2.524, 19.465], [8.254, 8.803, 19.173], [4.721, 9.129, 21.242], [4.714, 1.158, 21.439], [6.36, 5.034, 19.582], [8.217, 7.882, 22.825], [6.463, 5.294, 21.726], [9.932, 4.709, 19.422], [8.283, 7.317, 17.638], [2.963, 0.045, 21.722], [6.453, 3.927, 23.202], [1.22, 9.13, 21.238], [-0.352, 4.486, 16.494], [4.71, 2.633, 22.827], [4.867, 7.518, 17.654], [-0.454, -0.174, 19.493], [4.823, 8.903, 19.148], [8.204, 3.881, 21.244], [6.468, 6.735, 23.253], [1.21, 3.88, 21.242], [6.456, 6.305, 17.798], [9.956, 3.927, 23.198], [2.959, 3.93, 23.199], [10.243, 0.721, 12.357], [3.589, 6.339, 14.049], [8.361, 0.758, 14.192], [6.906, -0.324, 15.27], [0.561, 3.318, 12.156], [5.174, 4.858, 13.827], [4.182, 2.294, 17.217], [6.721, 6.446, 15.718], [-0.496, 7.676, 19.421], [1.031, 8.449, 15.488], [0.434, 5.089, 14.564], [8.068, 8.319, 15.564], [9.63, 1.741, 15.719], [9.769, 9.665, 15.027], [6.376, 0.868, 17.335], [8.796, 4.182, 14.233], [4.553, 3.632, 15.541], [8.381, 9.961, 17.499], [8.653, 2.208, 18.016], [7.142, 5.556, 13.812], [1.416, 7.024, 13.704]]}, "run_times": ["melt and quench of 2 cells with the learned potential PET-MAD, 64 runs (164 atoms): 2,312 to 5,777 s each on 4 vCPUs (AMD EPYC, Intel Xeon).", "r²SCAN relaxation in VASP, 128 runs (164 atoms): 1,114 to 4,416 s each on 16 vCPUs (AMD EPYC, Intel Xeon).", "HSE06 single point in VASP, 4 runs (164 atoms): 1,417 to 2,151 s each on 16 vCPUs (AMD EPYC)."]}